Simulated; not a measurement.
{"formula": "Cu7P", "space_group": "Fm-3m", "property": "Bader charges", "method": {"name": "r²SCAN, with Bader's analysis of the density", "program": "our DFT code", "known_error": "In our tests on over 100 crystals, our DFT code's and VASP's mean charges of an element differed by 0.01 e in the median, and by about 0.3 e at most, in perchlorates, where our DFT code's match a calculation with all the electrons."}, "notes": ["Sites are numbered by element in the order of the structure's list, and are given only where an element's atoms differ by 0.05 e or more.", "A Bader charge is not an oxidation state: in a salt it's usually smaller, and in an alloy it also counts how the atoms share the space.", "Our own script averages the atoms' charges, and gives any maximum of the density on a bond between two like atoms of a non-metal or metalloid to those atoms.", "Electrons between the atoms, as in an electride, count as an atom's unless the density has a maximum there."], "values": {"mean_charges_e": {"Cu": 0.08, "P": -0.53}, "charges_of_unlike_sites_e": {"Cu1": -0.04, "Cu2": 0.1}, "mean_basin_volumes_Å3": {"Cu": 11.1, "P": 14.9}}, "structure": {"cell": {"a": 7.185}, "sites": [["Cu", "4a", 0, 0, 0], ["Cu", "24d", 0, 0.25, 0.25], ["P", "4b", 0.5, 0.5, 0.5]], "relaxed_in": "r²SCAN", "starting_structure": "a calculated one from the Alexandria database"}, "ground_state": {"method": "r²SCAN", "program": "our DFT code", "energy_above_hull_meV_per_atom": 74, "magnetic_order": "none"}, "run_times": {"this_property": ["Our DFT code, r²SCAN single point with Bader charges (8 atoms, 1,024 k-points): 10 s on 4 vCPUs (AMD EPYC)."]}}